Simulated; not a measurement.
{"formula": "MnScO3", "space_group": "P6_3cm", "property": "thermal expansion", "method": {"name": "the quasi-harmonic approximation to first order (Grüneisen's relation), by finite displacements in r²SCAN+U", "program": "The DFT code for the forces and stresses, with our own scripts for the phonons and their sums", "known_error": "In our test of r²SCAN on 31 insulators without moments, mostly simple and all bonded in three dimensions, the mean coefficient near 300 K was typically 9% from the measured one, and nine in ten were within 20%, while the seven whose axes were compared, all uniaxial, were typically 1 × 10⁻⁶/K off along an axis and 4 at worst, which a crystal that expands more may exceed."}, "notes": ["The phonons are frozen waves at 2 special wavevectors, in supercells of up to 60 atoms, with the crystal pulled and pushed by up to 0.8%.", "The modes and the stiffness are kept as at 0 K, so above 300 K a real crystal's coefficient usually rises further than these do.", "The full quasi-harmonic approximation, which lets the crystal soften as it swells and here, as a simplification, takes each frequency as a straight line in the strain, tends to overshoot in insulators.", "The listed modes are at the volume of 0 K, and their Grüneisen parameters are for pressure from all sides. A single mode's is less sure than a group's, above all at a low frequency.", "Left out are defects, melting and other changes of phase, and any anharmonicity beyond the modes' shift with strain.", "The spins are held in their order of 0 K at every temperature, so the change of volume as that order is lost, as in Invar, is left out too, as is their heat capacity.", "Heat's excitation of an ion's low-lying d or f levels isn't calculated, so where such levels are unequally filled the axes can be far off.", "A mean coefficient is over the directions, and at one temperature unless a range is named. The bulk moduli are Reuss's bound. Those at 0 and 300 K are the static lattice's at those temperatures' volumes, so they have only the softening that comes from swelling. The modes are grouped by frequency, and their Grüneisen parameters are weighted by heat capacity. Those, the thermal pressures and any compliances are at the volume of 0 K with zero-point motion, and the mean coefficient is the thermal pressure over three times the modulus there.", "The remaining notes are on the crystal's structure and ground state.", "In our tests on oxides, the gap in r²SCAN with a U missed measured ones by 0.5 eV on average, and was about as often too wide as too narrow.", "r²SCAN+U can choose the wrong magnetic order, or give one to a crystal that really has none."], "values": {"mean_linear_expansion_at_300_K_1e-6_per_K": 7.3, "expansion_by_axis_at_300_K_1e-6_per_K": {"a": 7.9, "b": 7.9, "c": 6.1}, "thermal_pressure_by_axis_at_300_K_MPa_per_K": {"a": 3.9, "b": 3.9, "c": 4.2}, "compliances_at_0_K_per_TPa": {"S11 + S12": 3.19, "S13": -1.06, "S33": 3.37}, "mean_linear_expansion_by_temperature_1e-6_per_K": {"100 K": 2.0, "200 K": 5.5, "300 K": 7.3, "400 K": 8.2, "500 K": 8.7, "700 K": 9.1, "1000 K": 9.4, "1300 K": 9.5}, "mean_linear_expansion_from_300_to_1000_K_1e-6_per_K": 8.9, "fully_quasi_harmonic_expansion_at_300_K_1e-6_per_K": 7.5, "mean_gruneisen_parameter_at_300_K": 1.39, "mean_frequency_by_third_of_the_modes_cm-1": {"lowest": 192, "middle": 361, "highest": 561}, "gruneisen_parameter_by_third_of_the_modes": {"lowest": 1.2, "middle": 1.7, "highest": 1.4}, "part_of_mean_expansion_by_third_of_the_modes_1e-6_per_K": {"lowest": 2.5, "middle": 3.0, "highest": 1.8}, "thermal_pressure_at_300_K_MPa_per_K": 4.0, "zero_point_swelling_percent_of_volume": 0.8, "volume_at_300_K_Å3_per_atom": 11.12, "density_at_300_K_g_per_cm3": 4.42, "static_bulk_modulus_GPa": 186, "bulk_modulus_at_0_K_GPa": 181, "bulk_modulus_at_300_K_GPa": 179, "heat_capacity_at_constant_pressure_at_300_K_J_per_K_mol_atoms": 19.1, "specific_heat_at_300_K_J_per_g_K": 0.646, "calculated_wavevectors": [{"at": "A", "percent_of_zone": 50.0, "modes_as_cm-1_and_gruneisen_parameter": [[71, 0.2], [71, 0.2], [72, 0.2], [72, 0.2], [132, 1.6], [132, 1.6], [141, -0.4], [141, -0.4], [142, -0.4], [142, -0.4], [178, 1.33], [178, 1.33], [180, 0.97], [180, 0.97], [180, 1.05], [180, 1.05], [210, 1.63], [210, 1.63], [230, 1.32], [230, 1.32], [231, 1.38], [231, 1.38], [244, 2.57], [244, 2.57], [251, 2.35], [251, 2.35], [296, 1.81], [296, 1.81], [296, 1.91], [296, 1.91], [298, 1.56], [298, 1.56], [309, 1.47], [309, 1.47], [314, 2.12], [314, 2.12], [314, 2.15], [314, 2.15], [330, 1.99], [330, 1.99], [331, 1.96], [331, 1.96], [350, 2.05], [350, 2.05], [352, 2.01], [352, 2.01], [362, 1.39], [362, 1.39], [386, 1.78], [386, 1.78], [387, 1.83], [387, 1.83], [405, 1.76], [405, 1.76], [405, 1.71], [405, 1.71], [412, 0.96], [412, 0.96], [416, 0.76], [416, 0.76], [435, 1.49], [435, 1.49], [436, 1.49], [436, 1.49], [475, 0.96], [475, 0.96], [510, 1.57], [510, 1.57], [523, 1.61], [523, 1.61], [527, 1.0], [527, 1.0], [533, 1.74], [533, 1.74], [535, 1.62], [535, 1.62], [536, 1.1], [536, 1.1], [597, 1.3], [597, 1.3], [599, 1.32], [599, 1.32], [638, 1.37], [638, 1.37], [654, 1.32], [654, 1.32], [692, 1.25], [692, 1.25], [754, 1.17], [754, 1.17]]}, {"at": "L", "percent_of_zone": 50.0, "modes_as_cm-1_and_gruneisen_parameter": [[113, 0.2], [113, 0.2], [119, 0.4], [119, 0.4], [127, -0.1], [127, -0.1], [148, 0.8], [148, 0.8], [150, 0.7], [150, 0.7], [185, 1.36], [185, 1.36], [197, 1.9], [197, 1.9], [203, 1.8], [203, 1.8], [210, 1.96], [210, 1.96], [221, 1.52], [221, 1.52], [224, 1.46], [224, 1.46], [244, 1.36], [244, 1.36], [255, 1.37], [255, 1.37], [257, 1.54], [257, 1.54], [272, 2.13], [272, 2.13], [294, 1.93], [294, 1.93], [295, 1.48], [295, 1.48], [325, 1.62], [325, 1.62], [326, 1.64], [326, 1.64], [336, 1.75], [336, 1.75], [345, 1.62], [345, 1.62], [345, 1.68], [345, 1.68], [360, 1.55], [360, 1.55], [373, 1.74], [373, 1.74], [385, 1.72], [385, 1.72], [388, 1.76], [388, 1.76], [398, 1.53], [398, 1.53], [419, 0.98], [419, 0.98], [425, 1.49], [425, 1.49], [439, 1.29], [439, 1.29], [461, 1.56], [461, 1.56], [464, 1.78], [464, 1.78], [480, 1.67], [480, 1.67], [482, 1.51], [482, 1.51], [493, 1.74], [493, 1.74], [495, 1.4], [495, 1.4], [520, 1.47], [520, 1.47], [526, 1.53], [526, 1.53], [548, 1.33], [548, 1.33], [614, 1.22], [614, 1.22], [638, 1.28], [638, 1.28], [646, 1.22], [646, 1.22], [656, 1.26], [656, 1.26], [672, 1.22], [672, 1.22], [678, 1.25], [678, 1.25]]}]}, "measured": ["Measured: density 4.48 g/cm³ (hexagonal, LuMnO3 type, X-ray)."], "structure": {"cell": {"a": 5.838, "c": 11.18}, "sites": [["Mn", "6c", 0.3331, 0, 0], ["Sc", "2a", 0, 0, 0.2247], ["Sc", "4b", "1/3", "2/3", 0.2703], ["O", "2a", 0, 0, 0.0319], ["O", "4b", "1/3", "2/3", 0.4736], ["O", "6c", 0.3017, 0, 0.832], ["O", "6c", 0.366, 0, 0.1671]], "relaxed_in": "r²SCAN+U (U = 1.7 eV on Mn)", "starting_structure": "a calculated one from the Materials Project"}, "ground_state": {"method": "r²SCAN+U", "program": "dft", "energy_above_hull_meV_per_atom": 0, "magnetic_order": "ferrimagnetic"}, "notes_on_the_results": {"notes": ["As a check, a set that samples the zone more coarsely (one special wavevector, in a supercell of 60 atoms) gives a mean coefficient of 7.3 × 10⁻⁶/K and a mean Grüneisen parameter of 1.40, both at 300 K. Along an axis the two sets' coefficients differ by up to 0.3 × 10⁻⁶/K. Both sets were chosen by the learned potential PET-OMat, which gives 8.4 × 10⁻⁶/K for the mean coefficient at 300 K, on a structure that the potential relaxed and DFT didn't.", "In the coarser set of wavevectors, the Grüneisen parameters of the groups of modes differ by up to 0.08, and their mean frequencies by up to 1%.", "Modes with a negative Grüneisen parameter cancel under 1% of what the rest adds to the mean coefficient. In the coarser set that share is 0%.", "In DFT the crystal has no imaginary mode at the wavevectors that were calculated for these numbers, near the volume that zero-point motion gives it. It is stable throughout the zone in the learned potential PET-OMat, on a structure that the potential relaxed and DFT didn't.", "A separate calculation of its harmonic spectrum, by frozen waves, found no imaginary mode at its own wavevectors."]}, "run_times": {"this_property": ["The learned potential PET-OMat, relaxation, and quasi-harmonic phonons in supercells (30-atom unit cell): 7.8 min on 4 vCPUs (AMD EPYC).", "r²SCAN+U single point, 440 runs (spin-polarised): from 22 s (30 atoms, 81 k-points) to 5.8 min (60 atoms, 48 k-points) on 16 vCPUs, summing to 14 h.", "Together these used 217 vCPU-hours."]}}